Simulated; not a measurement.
{"material": "K3Au5In", "space_group": "Imma (74)", "method": "Plane-wave PAW DFT in our DFT code, on a perfect, fully ordered crystal, which may really be disordered, or stable only at another pressure or temperature. The main method, r²SCAN, relaxed it at 0 K within its space group, and searched its primitive cell for a lower electronic or magnetic state. Its Fermi surface is in r²SCAN, PBEsol, LAK (the meta-GGA of Lebeda, Aschebrock and Kümmel), HSE06 and r²SCAN with spin–orbit coupling, all from that structure and any moments, with no further search. Spin–orbit coupling is left out unless it's named. The interpolated bands were cut into sheets at a row of energies, for a thermal mean at 295 K, and Chambers's formula was summed over the electrons' semiclassical orbits on them, without magnetic breakdown. Except in any section on phonons, the scattering isn't calculated. Every state is assumed to have either the same mean free path λ or the same relaxation time, whose size then cancels from the weak-field Hall coefficient. In r²SCAN, PBEsol, LAK, HSE06 and r²SCAN with spin–orbit coupling the sheets are the program's coarser ones, since the run with the usual ones failed. The Hall tensors for assumed scattering in r²SCAN, PBEsol, LAK, HSE06 and r²SCAN with spin–orbit coupling, at 295 K, and any bands' parts of them, come instead from further runs, in which our own code summed the weak-field limit of Chambers's formula over the sheets' triangles, with no orbits. Those sheets were cut at the usual accuracy.", "definitions": "The Hall tensor R is that of E = (R B) × J, and is negative for electrons. Its mean is a third of its trace. The Hall density is 1/|eR|, from that mean, and counts the carriers only for a single round pocket. ρλ is the resistivity times an equal path, and its mean is that of the mean conductivity. The Hall mobility is the size of the mean R over the mean resistivity, so in an anisotropic metal it mixes directions. It's left out where the anisotropy is extreme, or puts it above the mobility for every choice of axes. The ballistic conductance is per area of the named plane. x lies along a, y in the plane of a and b, and z at right angles to both.", "tests": "Our tests, as shares of a Hall tensor's largest component (or of 0.5e-10 m³/C, if that is more), for assumed scattering: in the main method, finer meshes and sheets moved about 4,000 metals' tensors at 0 K by a median 0.3%, about one in 100 by over 10%, and the worst by 56%. Our own sum over the triangles stands in for the orbits where the usual sheets failed, where ρλ differs over tenfold between directions, or where the tensors at 0 and 295 K lie very far apart. In PBEsol, VASP with BoltzTraP2 repeated 131 cells of up to 8 atoms within a median 2.5% for equal paths and 5% for equal times, though a tenth were over about 20% off, and the worst 73%. The finer settings moved the mean transverse magnetoresistance at 100 T nm by a median 0.3% of itself and up to 20%, where it's over 0.001%. HSE06's k-mesh is twice as coarse as the others', and neither it nor the phonons' meshes were tested.", "lab_check": "Our Hall coefficients missed their lab check, which was fixed beforehand for equal paths. In 15 nonmagnetic compounds at room temperature, two of them silicides and none an aluminide, the main method's differed from the measured ones by a median 59%, with one sign wrong, and 5 of 14 elements' signs were wrong too. For equal times the compounds' differed by 57%, with no sign wrong. With the phonons' own scattering they differed by 39%, with no sign wrong, in the 14 that gave a value. Most of the measurements are of films or were read off figures, and three doubtful ones were left out. Other studies of three of our worst misses, which we looked for only afterwards, differ from those used by up to tenfold and lie nearer to ours, so these figures may overstate our errors up to twofold.", "series": ["Crystals in Imma with 2+4+4 Au, 2+4 K and 2 X in the primitive cell: Hall coefficients"], "doubts": ["Some of these results are doubtful; see the notes after them."], "with_the_phonons'_scattering": "Its phonons weren't calculated, so its stability is unchecked too.", "Hall_coefficient_at_295_K_for_assumed_scattering_1e-10_m3_C": {"r²SCAN": {"equal_mean_free_paths": {"field along a": -16.5, "field along b": -16.0, "field along c": -3.51, "mean": -12.0}, "equal_relaxation_times": {"field along a": -17.5, "field along b": -8.37, "field along c": -0.37, "mean": -8.74}}, "PBEsol": {"equal_mean_free_paths": {"field along a": -17.8, "field along b": -15.8, "field along c": -3.9, "mean": -12.5}, "equal_relaxation_times": {"field along a": -13.6, "field along b": -11.7, "field along c": -1.31, "mean": -8.89}}, "LAK": {"equal_mean_free_paths": {"field along a": -10.9, "field along b": -15.1, "field along c": -1.78, "mean": -9.29}, "equal_relaxation_times": {"field along a": -15.2, "field along b": -8.38, "field along c": -0.365, "mean": -7.97}}, "HSE06": {"equal_mean_free_paths": {"field along a": -19.4, "field along b": -16.0, "field along c": -4.41, "mean": -13.3}, "equal_relaxation_times": {"field along a": -17.5, "field along b": -7.19, "field along c": -0.368, "mean": -8.35}}, "r²SCAN with spin–orbit coupling": {"equal_mean_free_paths": {"field along a": -18.3, "field along b": -20.7, "field along c": -9.68, "mean": -16.2}, "equal_relaxation_times": {"field along a": -15.7, "field along b": -11.6, "field along c": -2.53, "mean": -9.94}}}, "its_mean_for_equal_paths": {"sign": "All 5 methods with a value have it negative, though they share that assumption.", "range_across_methods_1e-10_m3_C": 6.91, "as_percent_of_their_mean_size": 55.0}, "from_that_mean": {"r²SCAN": {"sign": "as of electrons", "Hall_density_1e22_per_cm3": 0.52, "Hall_density_per_atom": 0.135, "Hall_mobility_for_each_nm_of_path_cm2_V_s": 3.19}, "PBEsol": {"sign": "as of electrons", "Hall_density_1e22_per_cm3": 0.5, "Hall_density_per_atom": 0.13, "Hall_mobility_for_each_nm_of_path_cm2_V_s": 3.35}, "LAK": {"sign": "as of electrons", "Hall_density_1e22_per_cm3": 0.672, "Hall_density_per_atom": 0.174, "Hall_mobility_for_each_nm_of_path_cm2_V_s": 2.36}, "HSE06": {"sign": "as of electrons", "Hall_density_1e22_per_cm3": 0.47, "Hall_density_per_atom": 0.122, "Hall_mobility_for_each_nm_of_path_cm2_V_s": 3.52}, "r²SCAN with spin–orbit coupling": {"sign": "as of electrons", "Hall_density_1e22_per_cm3": 0.385, "Hall_density_per_atom": 0.0999, "Hall_mobility_for_each_nm_of_path_cm2_V_s": 3.99}}, "by_band_in_r²SCAN_for_equal_paths": {"about": "The bands near the Fermi level, upwards in energy, but for those with next to no part. Two that a screw axis sticks together on a face of the zone count as one.", "bands": [{"percent_of_the_conductivity": 2.4, "part_of_the_mean_Hall_coefficient_1e-10_m3_C": 2.94}, {"percent_of_the_conductivity": 38.8, "part_of_the_mean_Hall_coefficient_1e-10_m3_C": 0.344}, {"percent_of_the_conductivity": 58.8, "part_of_the_mean_Hall_coefficient_1e-10_m3_C": -15.3}]}, "magnetoresistance": {"about": "The rise of the resistivity in a field, in % and to no finer than 0.001, for equal paths. It depends only on the field times the path. A mean is over fields and currents along x, y and z. These values have no lab check.", "transverse_mean": {"r²SCAN": {"100 T nm": 4.6, "1000 T nm": 88.0}, "PBEsol": {"100 T nm": 4.7, "1000 T nm": 87.0}, "LAK": {"100 T nm": 4.1, "1000 T nm": 83.0}, "HSE06": {"100 T nm": 4.9, "1000 T nm": 92.0}, "r²SCAN with spin–orbit coupling": {"100 T nm": 3.6, "1000 T nm": 82.0}}, "longitudinal_mean": {"r²SCAN": {"100 T nm": 2.8, "1000 T nm": 34.0}, "PBEsol": {"100 T nm": 2.8, "1000 T nm": 35.0}, "LAK": {"100 T nm": 2.5, "1000 T nm": 33.0}, "HSE06": {"100 T nm": 2.8, "1000 T nm": 36.0}, "r²SCAN with spin–orbit coupling": {"100 T nm": 2.2, "1000 T nm": 32.0}}, "in_r²SCAN_at_100_T_nm": {"field along x": {"current along x": 1.0, "current along y": 5.5, "current along z": 4.0}, "field along y": {"current along x": 2.5, "current along y": 3.5, "current along z": 6.8}, "field along z": {"current along x": 2.7, "current along y": 6.3, "current along z": 3.9}}}, "Fermi_surface": {"r²SCAN": {"rho_lambda_1e-16_ohm_m2": {"along a": 27.5, "along b": 44.6, "along c": 47.7, "mean": 37.6}, "mean_speed_1e5_m_s": 5.48, "ballistic_conductance_1e15_S_m2": {"(001)": 0.174, "(100)": 0.238, "(010)": 0.172, "(110)": 0.238, "(101)": 0.218, "(011)": 0.173, "(111)": 0.218}}, "PBEsol": {"rho_lambda_1e-16_ohm_m2": {"along a": 27.9, "along b": 43.0, "along c": 46.6, "mean": 37.2}, "mean_speed_1e5_m_s": 5.22, "ballistic_conductance_1e15_S_m2": {"(001)": 0.178, "(100)": 0.236, "(010)": 0.178, "(110)": 0.237, "(101)": 0.218, "(011)": 0.176, "(111)": 0.218}}, "LAK": {"rho_lambda_1e-16_ohm_m2": {"along a": 27.1, "along b": 47.0, "along c": 54.8, "mean": 39.3}, "mean_speed_1e5_m_s": 5.62, "ballistic_conductance_1e15_S_m2": {"(001)": 0.156, "(100)": 0.236, "(010)": 0.16, "(110)": 0.236, "(101)": 0.211, "(011)": 0.157, "(111)": 0.211}}, "HSE06": {"rho_lambda_1e-16_ohm_m2": {"along a": 28.5, "along b": 44.8, "along c": 45.5, "mean": 37.8}, "mean_speed_1e5_m_s": 5.86, "ballistic_conductance_1e15_S_m2": {"(001)": 0.179, "(100)": 0.232, "(010)": 0.172, "(110)": 0.233, "(101)": 0.215, "(011)": 0.176, "(111)": 0.215}}, "r²SCAN with spin–orbit coupling": {"rho_lambda_1e-16_ohm_m2": {"along a": 28.1, "along b": 52.8, "along c": 51.9, "mean": 40.7}, "mean_speed_1e5_m_s": 4.97, "ballistic_conductance_1e15_S_m2": {"(001)": 0.159, "(100)": 0.231, "(010)": 0.15, "(110)": 0.228, "(101)": 0.207, "(011)": 0.157, "(111)": 0.206}}}, "at_0_K": {"Hall_coefficient_1e-10_m3_C": {"r²SCAN": {"equal_mean_free_paths": {"field along a": -28.3, "field along b": -22.1, "field along c": -7.68, "mean": -19.4}, "equal_relaxation_times": {"field along a": -30.7, "field along b": -11.7, "field along c": -3.6, "mean": -15.3}}, "r²SCAN with spin–orbit coupling": {"equal_mean_free_paths": {"field along a": -22.2, "field along b": -25.5, "field along c": -13.4, "mean": -20.4}, "equal_relaxation_times": {"field along a": -18.9, "field along b": -15.5, "field along c": -4.84, "mean": -13.1}}}, "largest_change_of_a_component_with_finer_meshes_and_sheets_in_r²SCAN": {"equal_mean_free_paths": {"1e-10_m3_C": 0.1, "percent_of_the_largest_component": 0.4}, "equal_relaxation_times": {"1e-10_m3_C": 0.079, "percent_of_the_largest_component": 0.3}}}, "copper_calculated_likewise": {"Hall_coefficient_at_295_K_1e-10_m3_C": {"with_the_phonons'_scattering": {"r²SCAN": -0.399, "PBEsol": -0.389, "RPBE": -0.477}, "equal_mean_free_paths": {"r²SCAN": -0.357, "PBEsol": -0.358, "LAK": -0.35, "HSE06": -0.375}, "equal_relaxation_times": {"r²SCAN": -0.452, "PBEsol": -0.453, "LAK": -0.444, "HSE06": -0.472}}, "transverse_magnetoresistance_at_100_T_nm_percent": {"r²SCAN": 0.027, "PBEsol": 0.027, "LAK": 0.027, "HSE06": 0.028}}, "structure_in_r²SCAN": {"conventional_cell": {"lengths_A": [5.5805, 19.7603, 8.4768], "angles_deg": [90.0, 90.0, 90.0]}, "primitive_vectors_A": [[-2.7903, 9.8801, 4.2384], [2.7903, -9.8801, 4.2384], [2.7903, 9.8801, -4.2384]], "fractional_sites": [["K", 0.6289, 0.3789, 0.25], ["K", 0.3711, 0.6211, 0.75], ["K", 0.7091, 0.6222, 0.0869], ["K", 0.0353, 0.6222, 0.4131], ["K", 0.9647, 0.3778, 0.5869], ["K", 0.2909, 0.3778, 0.9131], ["Au", 0.0, 0.0, 0.0], ["Au", 0.5, 0.0, 0.5], ["Au", 0.3131, 0.5, 0.3131], ["Au", 0.6869, 0.0, 0.1869], ["Au", 0.6869, 0.5, 0.6869], ["Au", 0.3131, 0.0, 0.8131], ["Au", 0.1817, 0.0367, 0.1449], ["Au", 0.3918, 0.0367, 0.3551], ["Au", 0.6082, 0.9633, 0.6449], ["Au", 0.8183, 0.9633, 0.8551], ["In", 0.0866, 0.8366, 0.25], ["In", 0.9134, 0.1634, 0.75]]}, "notes_on_the_results": {"doubts": ["In HSE06 the program warned of a possible lower state, with a gap or unpaired spins, though true metals can get that warning too. None was searched for."]}, "run_times": ["relaxation of the crystal in our DFT code, with no result as it ran out of memory: 212 s on 32 vCPUs (AMD EPYC).", "relaxation of the crystal in our DFT code, with no result as it ran out of memory: 1,037 s on 60 vCPUs (Intel Xeon).", "r²SCAN relaxation of the crystal, with a search for lower electronic states, in our DFT code (18 atoms): 355 s on 32 vCPUs (AMD EPYC 9755).", "r²SCAN Fermi sheets at 295 K, with their orbits in a magnetic field, in our DFT code, in which at least one calculation stopped for want of memory: 331 s on 16 vCPUs (Intel Xeon).", "r²SCAN Fermi sheets at 295 K, with their orbits in a magnetic field, in our DFT code (18 atoms): 266 s on 16 vCPUs (Intel Xeon 6975P-C).", "r²SCAN Fermi sheets at 0 K, with their orbits in a magnetic field, in our DFT code, 2 runs (18 atoms): 214 to 504 s each on 16 vCPUs (Intel Xeon, Intel Xeon 6975P-C).", "PBEsol Fermi sheets at 295 K, with their orbits in a magnetic field, in our DFT code, in which at least one calculation stopped for want of memory: 331 s on 16 vCPUs (AMD EPYC).", "PBEsol Fermi sheets at 295 K, with their orbits in a magnetic field, in our DFT code (18 atoms): 127 s on 16 vCPUs (AMD EPYC).", "LAK Fermi sheets at 295 K, with their orbits in a magnetic field, in our DFT code, in which at least one calculation stopped for want of memory: 455 s on 16 vCPUs (AMD EPYC).", "LAK Fermi sheets at 295 K, with their orbits in a magnetic field, in our DFT code (18 atoms): 410 s on 16 vCPUs (Intel Xeon 6975P-C).", "HSE06 Fermi sheets at 295 K, with their orbits in a magnetic field, in our DFT code, in which at least one calculation stopped for want of memory: 1,343 s on 16 vCPUs (Intel Xeon).", "HSE06 Fermi sheets at 295 K, with their orbits in a magnetic field, in our DFT code (18 atoms): 321 s on 16 vCPUs (Intel Xeon).", "r²SCAN with spin–orbit coupling Fermi sheets at 295 K, with their orbits in a magnetic field, in our DFT code, in which at least one calculation stopped for want of memory, 2 runs: 325 to 703 s each on 16 vCPUs (Intel Xeon).", "r²SCAN with spin–orbit coupling Fermi sheets at 295 K, with their orbits in a magnetic field, in our DFT code (18 atoms): 318 s on 32 vCPUs (AMD EPYC 9755).", "r²SCAN with spin–orbit coupling Fermi sheets at 0 K, with their orbits in a magnetic field, in our DFT code, in which at least one calculation stopped for want of memory: 561 s on 16 vCPUs (Intel Xeon).", "r²SCAN with spin–orbit coupling Fermi sheets at 0 K, with their orbits in a magnetic field, in our DFT code (18 atoms): 365 s on 32 vCPUs (AMD EPYC).", "r²SCAN Fermi sheets at 295 K, for the sum over their triangles, in our DFT code (18 atoms): 1,447 s on 16 vCPUs (AMD EPYC).", "PBEsol Fermi sheets at 295 K, for the sum over their triangles, in our DFT code (18 atoms): 1,978 s on 16 vCPUs (Intel Xeon).", "LAK Fermi sheets at 295 K, for the sum over their triangles, in our DFT code, in which at least one calculation stopped for want of memory: 521 s on 16 vCPUs (AMD EPYC).", "LAK Fermi sheets at 295 K, for the sum over their triangles, in our DFT code (18 atoms): 1,580 s on 32 vCPUs (Intel Xeon).", "HSE06 Fermi sheets at 295 K, for the sum over their triangles, in our DFT code (18 atoms): 2,998 s on 16 vCPUs (AMD EPYC).", "r²SCAN with spin–orbit coupling Fermi sheets at 295 K, for the sum over their triangles, in our DFT code, in which at least one calculation stopped for want of memory: 451 s on 16 vCPUs (Intel Xeon).", "r²SCAN with spin–orbit coupling Fermi sheets at 295 K, for the sum over their triangles, in our DFT code, in which at least one calculation stopped for want of memory: 361 s on 32 vCPUs (Intel Xeon).", "r²SCAN with spin–orbit coupling Fermi sheets at 295 K, for the sum over their triangles, in our DFT code (18 atoms): 3,370 s on 32 vCPUs (Intel Xeon)."]}